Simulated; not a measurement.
{"formula": "Rb2NbBr5Cl", "space_group": "I4mm", "property": "relaxed structure and formation energy", "method": {"name": "r²SCAN+rVV10", "program": "dft"}, "notes": ["A learned potential took the relaxation's first steps, and DFT finished it. No distortion of lower symmetry was looked for, except any that an order of spins or orbitals brings, so the crystal may be unstable against one.", "The hull is built from a list of measured and predicted phases of these elements, in the same method. Most of those were relaxed by a learned potential and then loosely by DFT, which in a few left the potential's cell as it was.", "In our tests the cohesive energies of 22 transition metals missed by 0.4 eV per atom on average, and a compound carries its elements' errors in proportion.", "A label such as Br1 counts that element's sites, in the structure's order.", "The formation energy is relative to bcc Rb, bcc Nb, solid Br₂ and Cl₂ molecules.", "Our list of phases has no other structure of this formula, so none was compared.", "Its gap is called direct or indirect in the zone of the magnetic cell, which is twice as large as the crystal's primitive cell and folds its bands.", "Without a U, the gap in r²SCAN+rVV10 of a compound with moments on an open d shell can be several times too narrow.", "r²SCAN+rVV10 can choose the wrong magnetic order, or give one to a crystal that really has none."], "values": {"formation_energy_eV_per_atom": -1.613, "energy_above_hull_meV_per_atom": 0, "cohesive_energy_eV_per_atom": 3.52, "band_gap_eV": 0.44, "gap_is_direct": true, "least_direct_gap_eV": 0.44, "density_g_per_cm3": 4.09, "volume_Å3_per_atom": 31.5, "magnetic_order": "antiferromagnetic", "kind_of_order_is_decided_in_this_method": true, "net_moment_μB_per_formula_unit": 0.0, "dimensions_of_bonding": 3, "is_polar": true, "nearest_neighbours_Å": {"Nb–Cl": 2.37, "Nb–Br": 2.53, "Rb–Br": 3.64}, "neighbours": {"Rb": "10 Br (8 at 3.64 and 2 at 3.80 Å) and 2 Cl at 3.80 Å [RbBr₁₀Cl₂ cuboctahedron]", "Nb": "1 Cl at 2.37 Å and 5 Br (1 at 2.53 and 4 at 2.61 Å) [NbClBr₅ octahedron]", "Br1": "1 Nb at 2.53 Å and 4 Rb at 3.80 Å", "Br2": "1 Nb at 2.61 Å and 4 Rb at 3.64 Å", "Cl": "1 Nb at 2.37 Å and 4 Rb at 3.80 Å"}, "lowest_mixture_of_other_formulas": [{"formula": "Rb2NbBr6", "space_group": "I4/mmm", "share_of_atoms": 0.833, "formation_energy_eV_per_atom": -1.533, "structure_is_by_analogy": true}, {"formula": "Rb2NbCl6", "space_group": "Fm-3m", "share_of_atoms": 0.167, "formation_energy_eV_per_atom": -2.006, "structure_is_from": "the Materials Project"}], "energy_above_that_mixture_meV_per_atom": -2}, "structure": {"cell": {"a": 7.609, "c": 9.794}, "sites": [["Rb", "4b", 0, 0.5, 0], ["Nb", "2a", 0, 0, 0.2476], ["Br", "2a", 0, 0, 0.506], ["Br", "8c", 0.2421, 0.2421, 0.2504], ["Cl", "2a", 0, 0, 0.0059]], "relaxed_in": "r²SCAN+rVV10", "before_relaxation": {"source": "a calculated one from the Alexandria database", "space_group": "I4mm", "cell": {"a": 7.712, "c": 10.547}, "sites": [["Rb", "4b", 0, 0.5, 0], ["Nb", "2a", 0, 0, 0.2487], ["Br", "2a", 0, 0, 0.494], ["Br", "8c", 0.2393, 0.2393, 0.2502], ["Cl", "2a", 0, 0, 0.0197]]}}, "notes_on_the_results": {"on_the_method": {"known_error": "On compounds with a large volume per atom in our tests, it missed measured formation enthalpies by 0.06 eV per atom and volumes by 1.7% on average. Its competing phases and elements may have used any of our builds. Put on one zero, their energies agreed within 0.13 meV per atom in nine of ten, but about one magnetic run in fifty ended in another state."}}, "run_times": {"relaxation_and_ground_state": ["The learned potential PET-MAD, first guess at the structure, which DFT may not use (9 atoms): 14 s on 4 vCPUs (AMD EPYC).", "r²SCAN+rVV10 single point, 10 runs: from 10 s (9 atoms, 5×5×5 k-mesh, spin-polarised, light settings) to 26 s (9 atoms, 5×5×5 k-mesh, spin-polarised) on 4 vCPUs, summing to 2.6 min.", "r²SCAN+rVV10 single point, 4 runs (18 atoms, spin-polarised): from 8 s (32 k-points, light settings) to 20 s (64 k-points) on 16 vCPUs (Intel Xeon), summing to 57 s.", "r²SCAN+rVV10 relaxation (9 atoms, 75 k-points, spin-polarised, 6 steps): 16 s on 16 vCPUs (Intel Xeon).", "r²SCAN+rVV10 single point with band energies, 2 runs (18 atoms, 64 k-points, spin-polarised): 45 s (bands at 52 k-points) and 52 s (bands at 18 k-points) on 16 vCPUs (Intel Xeon).", "Together these used 57 vCPU-minutes."]}}